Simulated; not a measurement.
{"formula": "TiV6Mo3", "space_group": "P2_1/m", "property": "electric field gradients and quadrupole couplings", "method": {"name": "r²SCAN", "program": "dft", "known_error": "In our tests on 74 crystals, none a known magnet or with a U, 83 quadrupole couplings lay typically 10% from the measured ones, but small ones can be far off, and in four salts with nearly degenerate d orbitals Fe's Mössbauer splittings were mostly 1.6 to 3 times too large."}, "notes": ["The gradients are for atoms at rest. Vzz is the tensor's principal value of largest size. A coupling is the size of eQVzz/h, for the isotope's tabulated quadrupole moment Q (Stone, IAEA, INDC(NDS)-0833, 2021). A site's number counts its element's sites in the structure's order.", "The gradients are those of the magnetic state, whose order, uneven filling of the orbitals or slight distortion can give a site a gradient or an asymmetry that the structure's symmetry forbids. Where it makes a site's atoms differ, the largest is given. An NQR line leaves out the hyperfine field of that order, which would split it.", "The remaining notes are on the crystal's structure and ground state.", "r²SCAN can give a metal moments that are too large, or that the real one lacks, and can choose the wrong order."], "caution": "Some of these results are doubtful; see the notes after them.", "structure": {"cell": {"a": 7.541, "b": 4.286, "c": 9.2, "beta": 105.73}, "sites": [["Ti", "2e", 0.0493, 0.25, 0.3994], ["V", "2e", 0.1619, 0.25, 0.7112], ["V", "2e", 0.3511, 0.25, 0.2986], ["V", "2e", 0.552, 0.25, 0.9011], ["V", "2e", 0.737, 0.25, 0.4954], ["V", "2e", 0.8556, 0.25, 0.7913], ["V", "2e", 0.9468, 0.25, 0.0951], ["Mo", "2e", 0.2448, 0.25, 0.0056], ["Mo", "2e", 0.4514, 0.25, 0.6016], ["Mo", "2e", 0.6513, 0.25, 0.1975]], "relaxed_in": "r²SCAN", "starting_structure": "a calculated one from the Alexandria database"}, "values": {"sites": {"Ti": {"Vzz_1e21_V_per_m2": -0.37, "asymmetry": 0.84, "isotope": "49Ti", "quadrupole_coupling_size_MHz": 2.23, "highest_NQR_line_MHz": 0.442}, "V1": {"Vzz_1e21_V_per_m2": -0.79, "asymmetry": 0.91, "Vzz_axis": "at 82° to its shortest bond (to Mo)", "isotope": "51V", "quadrupole_coupling_size_MHz": 0.999, "highest_NQR_line_MHz": 0.195}, "V2": {"Vzz_1e21_V_per_m2": -0.71, "asymmetry": 0.56, "Vzz_axis": "at 26° to its shortest bond (to Mo)", "isotope": "51V", "quadrupole_coupling_size_MHz": 0.89, "highest_NQR_line_MHz": 0.184}, "V3": {"Vzz_1e21_V_per_m2": -0.98, "asymmetry": 0.43, "Vzz_axis": "at 37° to its shortest bond (to Mo)", "isotope": "51V", "quadrupole_coupling_size_MHz": 1.23, "highest_NQR_line_MHz": 0.259}, "V4": {"Vzz_1e21_V_per_m2": -0.98, "asymmetry": 0.1, "Vzz_axis": "towards a neighbouring Mo", "isotope": "51V", "quadrupole_coupling_size_MHz": 1.23, "highest_NQR_line_MHz": 0.263}, "V5": {"Vzz_1e21_V_per_m2": 0.45, "asymmetry": 0.65, "Vzz_axis": "at 22° to its shortest bond (to V)", "isotope": "51V", "quadrupole_coupling_size_MHz": 0.567, "highest_NQR_line_MHz": 0.116}, "V6": {"Vzz_1e21_V_per_m2": 1.32, "asymmetry": 0.01, "Vzz_axis": "at 88° to its shortest bond (to Mo)", "isotope": "51V", "quadrupole_coupling_size_MHz": 1.66, "highest_NQR_line_MHz": 0.356}, "Mo1": {"Vzz_1e21_V_per_m2": -0.87, "asymmetry": 0.22, "isotope": "95Mo", "quadrupole_coupling_size_MHz": 0.461, "highest_NQR_line_MHz": 0.137}, "Mo2": {"Vzz_1e21_V_per_m2": 1.38, "asymmetry": 0.63, "isotope": "95Mo", "quadrupole_coupling_size_MHz": 0.737, "highest_NQR_line_MHz": 0.207}, "Mo3": {"Vzz_1e21_V_per_m2": -1.99, "asymmetry": 0.14, "isotope": "95Mo", "quadrupole_coupling_size_MHz": 1.06, "highest_NQR_line_MHz": 0.316}}}, "ground_state": {"method": "r²SCAN", "program": "dft", "energy_above_hull_meV_per_atom": 29, "magnetic_order": "antiferromagnetic"}, "notes_on_the_results": {"notes": ["At V1, a coarser mesh of k-points changes the gradient by 5%.", "At V2, a coarser mesh of k-points changes the gradient by 6%.", "By Löwdin's projections, V3's d orbitals hold 3.92 electrons, and dxy + dx²−y² − (dxz + dyz)/2 − dz² is −0.04, with z along the axis of Vzz; V4's d orbitals hold 3.98 electrons, and dxy + dx²−y² − (dxz + dyz)/2 − dz² is −0.01, with z along the axis of Vzz; V6's d orbitals hold 3.95 electrons, and dxy + dx²−y² − (dxz + dyz)/2 − dz² is +0.04, with z along the axis of Vzz. These counts move charge from anions to cations, so they compare only between sites with like neighbours, and to about 0.03 electron. A positive imbalance makes Vzz more positive, but uneven p orbitals, which aren't counted, often outweigh it.", "At Ti, Mo1, Mo2 and Mo3, a coarser mesh of k-points may change the gradient by up to a quarter, or by 0.04 × 10²¹ V/m² where it is small.", "Where the asymmetry is near 1, Vzz's sign and axis say little."]}, "run_times": {"this_property": ["r²SCAN single point with electric field gradients, 2 runs (20 atoms, spin-polarised): 6.8 min (320 k-points) and 16 min (672 k-points) on 16 vCPUs (AMD EPYC).", "r²SCAN single point (20 atoms, 320 k-points, spin-polarised): 8.7 min on 16 vCPUs (AMD EPYC).", "Together these used 8.4 vCPU-hours."]}}